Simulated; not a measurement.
{"formula": "SrMgP3O2N5", "space_group": "P2_1/c", "property": "point defect", "of": {"defect": "Sr vacancy"}, "method": {"name": "HSE06 supercell at one k-point, with the atoms held where r²SCAN left them after a search in PBEsol, and corrected for its size", "program": "VASP 6.6.1, with our DFT code for the band gap and the permittivities, and pydefect 0.10.1 for the correction", "known_error": "This sort of defect wasn't checked systematically, but donors' levels deeper than 0.1 eV were 0.3 eV from measured ones on average, and anion vacancies' 0.5 eV; it binds localised holes less deeply than our study in r²SCAN, by up to 2 eV in the widest gaps."}, "notes": ["Charges from +2 to −2 were calculated, in a supercell of 96 atoms whose images lie 9.6 Å apart. There, at one mean-value k-point, away from Γ, VASP relaxed 43 defect structures with PBEsol, and then, with r²SCAN, the best at each charge that the defect held. A relaxation stops, often at its first step in the second functional, once it is predicted to gain under 4 meV more in the first or 8 meV in the second, and that gain is counted. One that runs out of steps may have up to 50 meV left. The size correction (after Kumagai and Oba) uses a static permittivity of 9.3 to 10.6 by axis.", "Only the nearest neighbours are listed, so longer bonds may be left out.", "The remaining notes are on the crystal's structure and ground state.", "The gap in r²SCAN is typically 20 to 30% too narrow, by our tests."], "caution": "Some of these results are doubtful; see the notes after them.", "structure": {"cell": {"a": 6.942, "b": 6.622, "c": 13.954, "beta": 118.42}, "sites": [["Sr", "4e", 0.0188, 0.2457, 0.3935], ["Mg", "4e", 0.4797, 0.0065, 0.115], ["P", "4e", 0.2242, 0.2406, 0.7102], ["P", "4e", 0.2408, 0.7245, 0.9116], ["P", "4e", 0.4366, 0.5172, 0.1195], ["O", "4e", 0.2125, 0.0917, 0.1298], ["O", "4e", 0.2788, 0.55, 0.4502], ["N", "4e", 0.0142, 0.6997, 0.7992], ["N", "4e", 0.2295, 0.5822, 0.0029], ["N", "4e", 0.3243, 0.0239, 0.6971], ["N", "4e", 0.3911, 0.2046, 0.3381], ["N", "4e", 0.4478, 0.6889, 0.8898]], "relaxed_in": "r²SCAN", "starting_structure": "a calculated one from the Materials Project"}, "values": {"host_band_gap_eV": 5.62, "stable_charges": null, "transition_levels": [{"charges": "+2/-1", "above_valence_band_eV": null, "below_conduction_band_eV": null}, {"charges": "-1/-2", "above_valence_band_eV": 1.06, "below_conduction_band_eV": 4.55}]}, "ground_state": {"method": "r²SCAN", "program": "our DFT code", "energy_above_hull_meV_per_atom": 0, "magnetic_order": "none"}, "notes_on_the_results": {"notes": ["VASP then ran HSE06 on three of the defect's structures and on the perfect cell, with the atoms held. Those are the states that were stable in r²SCAN or might become so, and the hybrid hasn't tested any other charge. The valence-band top is the perfect cell's highest level, moved by r²SCAN's step from its k-point to the true top, and the gap of 5.6 eV is HSE06's by our DFT code.", "As the Fermi level rises through the gap, the defect's charge seems to go from +2 to −1, then −2. (+2/−1) isn't settled: at a charge of +1, its electron might trap itself in so polar a crystal, and no distortion that would trap it was calculated. The charge of +2 may not be stable at all, since the state at a charge of 0 may lie lower. The charge of −1 may not be stable at all, since the state at a charge of +1 may lie lower. (−1/−2) lies 1.06 eV above the valence-band top and 4.55 eV below the conduction-band bottom.", "Counting from the valence-band top, the study from r²SCAN's energies, in the same gap, has (+2/−1) unsettled at 0.27 eV; (−1/−2) at 1.55 eV. That study's energy at a charge of −1 isn't plain r²SCAN's, whose self-interaction tends to spread a carrier. The trapped hole's energy is taken from its orbital, as calculated in the same structure without that carrier. Not all of that study's levels are settled.", "At a charge of −2, its 3 nearest O (at first 2.57 to 3.10 Å away) move about 0.1 Å outwards, and its 5 nearest N (at first 2.61 to 3.04 Å away) move about 0.1 Å outwards. At a charge of −1, with one unpaired electron and 48% of the atoms' spin on one N, its 3 nearest O (at first 2.57 to 3.10 Å away) move about 0.1 Å outwards, and its 5 nearest N (at first 2.61 to 3.04 Å away) move about 0.1 Å outwards. At a charge of +2, one N atom nearby moves 2.4 Å, into the empty site, and then has 1 N at 1.11 Å, while one other N atom moves 2.1 Å towards the site.", "At a charge of +2, HSE06 leaves a force of 0.9 eV/Å, net of any in the perfect cell, on an atom, so that state might gain up to some tenths of an eV by relaxing. With self-interaction taken out, the study in r²SCAN traps a hole 1.55 eV from the valence-band top, at a charge of −1. Methods can differ by half an eV or more on such a carrier, even on one structure.", "At a charge of 0 at least one starting structure didn't settle, or rearranged the whole cell, and is left out. At a charge of 0 or above, the vacancy's holes can bond the anions around it in many ways. So further starting structures brought those anions together, or moved one towards the empty site. The most promising new structures, if any, were also relaxed in r²SCAN, and count where it finds them clearly lower. A still lower one isn't ruled out.", "These further numbers aren't settled. By HSE06's own states, at +2, −1 and −2, (+2/−1) lies 0.43 eV above the valence-band top.", "HSE06 often makes so wide a gap too narrow, by a few tenths of an eV or, in the widest, by over 2 eV, so levels may lie further from one edge or both than is given, and one just inside the true gap may be missed."]}, "run_times": {"this_property": ["Our DFT code, r²SCAN single point (48 atoms, 18 k-points): 12 s on 16 vCPUs (Intel Xeon).", "Our DFT code, HSE06 single point with band energies (48 atoms, 8 k-points, bands at 1 k-point): 92 s on 16 vCPUs (AMD EPYC).", "Our DFT code, r²SCAN single point with band energies (48 atoms, 36 k-points, bands at 4 k-points): 18 s on 16 vCPUs (Intel Xeon).", "Our DFT code, r²SCAN DFPT Γ-point phonons, permittivity and Born charges with their ground state (48 atoms, 18 k-points, further k-points of its own for the field's response): 2.3 min on 16 vCPUs (AMD EPYC).", "pydefect, finite-size charge corrections, 38 runs: 2 to 6 s each on 4 vCPUs (AMD EPYC), summing to 93 s.", "Its runs, timed or not, include those on the perfect crystal, and the semilocal search for the defect's structures."]}}